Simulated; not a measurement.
{"formula": "EuNi2P4", "space_group": "Fddd", "property": "magnetic ground state among collinear orders", "method": {"name": "r²SCAN", "program": "dft", "known_error": "On compounds whose moments are Eu's in our tests, it told rightly whether a magnet has a net moment or is an antiferromagnet in 40 of 65, gave a net moment to 25 of the 51 antiferromagnets, and gave moments to all 6 that have no magnetic order. Its competing phases and elements may have used one too. Put on one zero, their energies agreed within 0.13 meV per atom in nine of ten, but about one magnetic run in fifty ended in another state."}, "notes": ["The moments are spins alone, and a site's is that within a sphere whose radius is about 0.4 of its atom's shortest bond.", "r²SCAN puts Eu's filled 4f levels too high, which narrows the gap of a compound of divalent Eu or closes it, and its volume can be 5% too small.", "r²SCAN can choose the wrong magnetic order in a metal."], "caution": "Some of these results are doubtful; see the notes after them.", "values": {"magnetic_order": "antiferromagnetic", "kind_of_order_is_decided_in_this_method": false, "net_moment_μB_per_formula_unit": 0.0, "site_moments_μB": {"Eu": [6.74, -6.74]}, "list_of_orders": [{"order": "the ground state's order (spins opposed in all of the Eu–Eu pairs at 5.16 Å, half at 5.33 Å and 3/4 at 5.44 Å)", "energy_meV_per_magnetic_atom": -3.8}, {"order": "spins opposed in all of the Eu–Eu pairs at 5.16 Å, half at 5.33 Å and 1/4 at 5.44 Å", "energy_meV_per_magnetic_atom": -3.7}, {"order": "spins opposed in none of the Eu–Eu pairs at 5.16 Å, all at 5.33 Å and half at 5.44 Å", "energy_meV_per_magnetic_atom": -3.5}, {"order": "parallel spins", "energy_meV_per_magnetic_atom": 0}]}, "structure": {"origin_choice": 2, "cell": {"a": 5.163, "b": 9.336, "c": 18.961}, "sites": [["Eu", "8a", 0.125, 0.125, 0.125], ["Ni", "16g", 0.125, 0.125, 0.5042], ["P", "32h", 0.064, 0.317, 0.569]], "relaxed_in": "r²SCAN", "starting_structure": "a calculated one from the Open Quantum Materials Database"}, "ground_state": {"method": "r²SCAN", "program": "dft", "energy_above_hull_meV_per_atom": 0}, "notes_on_the_results": {"notes": ["By their coarse meshes of k-points, the list's energies can be several meV off.", "The magnetic order is undecided, since the lowest states are too close to rank with confidence. One of them has a net moment of 6.7 μB per formula unit, and the values are for another. Spins are opposed in all of the Eu–Eu pairs at 5.16 Å and in half at 5.33 Å. The spins form (111) layers 1.1 to 3.3 Å apart, two up and two down.", "This is the lowest state found from six collinear starts. The list's distances and energies, per Eu, are from rougher runs with fewer k-points, on the structure relaxed from parallel spins. With the full k-points, and relaxed only where that promised a gain, this state lies 3.6 meV per Eu below parallel spins. Relaxing this order promised next to no gain, so its structure is the one to which the parallel start relaxed. The list leaves out further states, from +0.5 up."]}}